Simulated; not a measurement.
{"formula": "Li5CoCl8", "space_group": "Cmmm", "property": "effective masses", "method": {"name": "r²SCAN+U without spin–orbit coupling or phonons, as the bare bands' conductivity masses, averaged over each edge's carriers at 300 K", "program": "The DFT code and BoltzTraP2 26.3.1"}, "notes": ["A carrier's mass is the harmonic mean over directions.", "The distance to the next band is the least at one k-point, among the states within 0.1 eV of the edge.", "Values are capped at 50 mₑ. A heavier mass is only rough, and the interpolation's noise can make it far too light.", "Coordinates of k are in the reciprocal axes of the conventional cell.", "The remaining notes are on the crystal's structure and ground state.", "In a compound of low-spin Fe, Co or Ni without moments, the gap in r²SCAN+U can be too wide as well as too narrow."], "caution": "Some of these results are doubtful; see the notes after them.", "structure": {"cell": {"a": 7.198, "b": 10.027, "c": 7.168}, "sites": [["Li", "2a", 0, 0, 0], ["Li", "8m", 0.25, 0.25, 0.2356], ["Co", "2d", 0, 0, 0.5], ["Cl", "4i", 0, 0.2535, 0], ["Cl", "4j", 0, 0.2263, 0.5], ["Cl", "8o", 0.2238, 0, 0.2762]], "relaxed_in": "r²SCAN+U (U = 2.3 eV on Co)", "starting_structure": "a calculated one, made by putting other elements into a structure from the Materials Project or the Crystallography Open Database and relaxing it with the learned potential PET-OMat"}, "values": {"electron_mass_mₑ": 5.2, "electron_masses_by_direction_mₑ": {"along c": 3.3, "along a": 3.9, "along b": "over 50"}, "electron_density_of_states_mass_mₑ": 8.7, "effective_density_of_conduction_states_at_300_K_per_cm3": 6.4e+20, "conduction_bottom_at": "zone-boundary point k = (0.5, 0.5, 0.5)", "distance_to_the_next_conduction_band_eV": 0.01, "hole_mass_mₑ": 3.6, "hole_masses_by_direction_mₑ": {"along b": 2.8, "along c": 4.2, "along a": 4.4}, "hole_density_of_states_mass_mₑ": 6.3, "effective_density_of_valence_states_at_300_K_per_cm3": 3.9e+20, "valence_top_at": "near k = (0, 0.56, 0.5)", "distance_to_the_next_valence_band_eV": 0.0}, "ground_state": {"method": "r²SCAN+U", "program": "dft", "energy_above_hull_meV_per_atom": 29, "magnetic_order": "none"}, "notes_on_the_results": {"notes": ["Electrons, whose edge lies at the zone-boundary point k = (0.5, 0.5, 0.5): 3.26 mₑ along c, 3.85 along a and 70 along b, with a harmonic mean of 5.17. Their density-of-states mass, with all bands and valleys, is 8.67 mₑ. At the edge's own wavevector, the next band lies 0.16 eV higher. Among the states within 0.1 eV of the edge, that vertical distance falls to about 0.01 eV."], "on_the_method": {"known_error": "We have no test on bands as narrow as its electrons' and holes', whose masses depend strongly on the functional and the U, and whose real carriers often hop as small polarons."}}, "run_times": {"this_property": ["r²SCAN+U single point with band energies, 5 runs (14 atoms, 144 k-points): from 12 s (bands at 42 k-points) to 25 s (bands at 254 k-points) on 16 vCPUs (Intel Xeon), summing to 98 s.", "BoltzTraP2, band interpolation and Boltzmann transport (14 atoms, 10 bands, 516 irreducible k-points): 9 s on 4 vCPUs (AMD EPYC).", "Together these used 27 vCPU-minutes."]}}